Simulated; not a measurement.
{"formula": "Rb4K3F8", "space_group": "C2/m", "property": "orbital make-up of the electronic states", "method": {"name": "r²SCAN, with Löwdin's projections of the states", "program": "our DFT code", "known_error": "In our tests on 61 crystals, our DFT code and VASP agreed within 0.05 eV on a centre and 1 point on a share nine times in ten, but another choice of orbitals often changes a share by 10 to 60% of itself, and typically moves a centre by 0.1 eV, or by 0.3 for an early metal's d and 0.7 for a metal's p."}, "notes": ["Our DFT code projects the states on free atoms' orbitals, made orthogonal by Löwdin's method, and our own script averages over energy, so counts and shares are approximate.", "A shell's centre is the mean energy of the middle 80% of its filled states, over all its element's atoms, and its marks are the means around their 10% and 90% points. Its count includes its share of the bonds, so a formally empty shell has one too.", "What a shell has below the lowest energy that is counted, as in the 2s bands of N, O and F, is left out, so its count can be short.", "Energies are from the Fermi level, and states are counted down to −12 eV, or −17 for Rb 4p and K 3p. A shell may have gaps between its marks, so its centre is a mean and needn't be a level. Weight in a distant band can pull a mark far out, and the centre too.", "Densities of states are of both spins, and are converged to about 5%, except beside narrow peaks and in dips. Those at the Fermi level are averaged over about 0.1 eV, so beside a steep edge they take in its tail.", "The empty d shells of Rb and K aren't projected on, though those of Ca, Sr and Ba are. So the other atoms' figures take in part of that weight, and can read up to about a fifth higher than they would beside one of those three.", "The rest of the states lies in shells that aren't named, such as most elements' outer s, or in no orbital, as between the atoms. Most metals' empty p shells aren't projected on, so their neighbours' counts and shares take in part of that weight.", "These states are calculated without spin–orbit coupling, which would split Rb 4p.", "The remaining notes are on the crystal's structure and ground state.", "r²SCAN can give a metal moments that are too large, or that the real one lacks, and can choose the wrong order."], "caution": "The crystal's structure or ground state is in some doubt; see the notes after the results.", "values": {"filled_shells": {"Rb 4p": {"electrons_per_atom": 5.9, "centre_eV": -7.15, "lower_mark_eV": -7.5, "upper_mark_eV": -6.9}, "K 3p": {"electrons_per_atom": 6.0, "centre_eV": -10.11, "lower_mark_eV": -10.3, "upper_mark_eV": -9.8}, "F 2p": {"electrons_per_atom": 5.8, "centre_eV": -0.58, "lower_mark_eV": -1.0, "upper_mark_eV": -0.2}}, "states_at_the_fermi_level_per_eV_per_atom": 1.0, "mean_states_per_eV_per_atom_in_ranges_from_the_fermi_level": {"−1.5 to 0 eV": 2.09, "−0.3 to 0 eV": 1.34, "0 to 0.3 eV": 0.22, "0 to 1.5 eV": 0.045}, "shares_at_the_fermi_level_percent": {"F 2p": 96, "the rest": 4}, "states_at_the_fermi_level_per_eV_per_atom_of_its_element": {"F 2p": 1.79}}, "structure": {"cell": {"a": 11.047, "b": 11.068, "c": 7.763, "beta": 134.59}, "sites": [["Rb", "2a", 0, 0, 0], ["Rb", "2d", 0, 0.5, 0.5], ["Rb", "4e", 0.25, 0.25, 0], ["K", "2b", 0, 0.5, 0], ["K", "4f", 0.25, 0.25, 0.5], ["F", "4g", 0, 0.2547, 0], ["F", "4h", 0, 0.2623, 0.5], ["F", "4i", 0.2666, 0, 0.5107], ["F", "4i", 0.2688, 0, 0.0254]], "relaxed_in": "r²SCAN", "starting_structure": "a calculated one from the Alexandria database"}, "ground_state": {"method": "r²SCAN", "program": "our DFT code", "energy_above_hull_meV_per_atom": 83, "magnetic_order": "ferromagnetic", "kind_of_order_is_decided_in_this_method": false}, "notes_on_the_results": {"notes": ["Within 1.5 eV of the Fermi level the density of states, per eV and atom and averaged over about 0.1 eV, is highest (4.83) at −0.50 eV. It stays above half of that from −0.83 to −0.28 eV. Within 1.5 eV of the Fermi level it is lowest (0.000) at the upper end of that range.", "The remaining notes are on the crystal's structure and ground state.", "The magnetic order is undecided, since the lowest states are too close to rank with confidence.", "The crystal's carriers and moments are those of holes in its anions' p bands. A functional without exact exchange spreads such holes too far, and so can a hybrid on the same symmetric structure. A real crystal would probably trap them, on single anions or in bonds between two, and not be a magnetic metal."]}, "run_times": {"this_property": ["Our DFT code, r²SCAN single point with density of states (15 atoms, 252 k-points, 1,200-point k-mesh for the density of states, spin-polarised): 3.8 min on 16 vCPUs (Intel Xeon)."]}}